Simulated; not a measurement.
{"formula": "Ca3Pt7Cu2", "space_group": "R-3m", "property": "plasma frequency and Fermi velocity", "method": {"name": "r²SCAN", "program": "The DFT code and BoltzTraP2 26.3.1", "known_error": "In our tests on 28 metals, its plasma frequencies missed the measured ones by 13% in the median and were mostly too high, most of all in the magnets Fe and FeSn, at 1.7 and 2.6 times the measured."}, "notes": ["BoltzTraP2 interpolated the bands from 290 irreducible k-points. The sums over the Fermi surface are at 300 K, without spin–orbit coupling. The plasma frequency is Drude's, unscreened. All electrons are taken to have one mean free path λ, which isn't calculated. Correlations that make electrons heavier are left out."], "structure": {"cell": {"a": 5.383, "c": 25.507}, "sites": [["Ca", "3a", 0, 0, 0], ["Ca", "6c", 0, 0, 0.1409], ["Pt", "3b", 0, 0, 0.5], ["Pt", "18h", 0.1653, 0.8347, 0.2527], ["Cu", "6c", 0, 0, 0.3333]], "relaxed_in": "r²SCAN", "starting_structure": "a calculated one from the Alexandria database"}, "values": {"plasma_frequency_eV": 3.38, "rms_fermi_velocity_1e5_m_per_s": 3.8, "resistivity_times_mean_free_path_1e-16_ohm_m2": 17.8, "lowest_plasma_frequency_eV": 2.57, "highest_plasma_frequency_eV": 3.72, "resistivity_times_mean_free_path_along_best_axis_1e-16_ohm_m2": 15.5, "resistivity_times_mean_free_path_along_worst_axis_1e-16_ohm_m2": 25.2}, "ground_state": {"method": "r²SCAN", "program": "dft", "energy_above_hull_meV_per_atom": 15, "magnetic_order": "none"}, "notes_on_the_results": {"notes": ["The plasma frequency is 3.72 eV in the ab plane and 2.57 along c, with a root mean square of 3.38. On their own k-mesh, these sums have 0.54 states per eV and atom at the Fermi level.", "The resistivity times λ is 15.5 × 10⁻¹⁶ Ω m² in the ab plane and 25.2 along c, with a harmonic mean of 17.8."]}, "run_times": {"this_property": ["r²SCAN single point with band energies (12 atoms, 242 k-points, bands at 48 k-points): 27 s on 4 vCPUs (Intel Xeon).", "r²SCAN single point with band energies, 4 runs (12 atoms, 242 k-points): from 14 s (bands at 132 k-points) to 30 s (bands at 320 k-points) on 16 vCPUs (AMD EPYC), summing to 96 s.", "BoltzTraP2, band interpolation and Boltzmann transport, 3 runs (12 atoms, 8 bands): from 4 s (132 irreducible k-points) to 6 s (290 irreducible k-points) on 4 vCPUs (AMD EPYC), summing to 15 s.", "Together these used 28 vCPU-minutes."]}}